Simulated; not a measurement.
{"formula": "Li3Y3ZrO8", "space_group": "C222", "property": "spin–orbit splittings at the band edges", "method": {"name": "r²SCAN with spin–orbit coupling", "program": "dft", "known_error": "In our tests on 11 semiconductors with no atom heavier than tellurium, r²SCAN's split-off energies were typically 5% under the measured ones (in Carrier and Wei, arXiv:cond-mat/0403409), while its gaps are usually too narrow, and its spin splittings have had only one test against measurement (Sakano et al., arXiv:1205.3005)."}, "notes": ["The bands, and so the gap, were made self-consistent with spin–orbit coupling, with no atom moved.", "The remaining notes are on the crystal's structure and ground state.", "The gap in r²SCAN is typically 20 to 30% too narrow, by our tests."], "values": {"r²SCAN_gap_without_the_coupling_eV": 4.9, "r²SCAN_gap_with_the_coupling_eV": 4.9, "valence_top_at": "Γ", "conduction_bottom_at": "Γ", "valence_spin_splitting_meV": 0, "valence_spin_splitting_coefficient_α_eV_Å": "under 0.05", "conduction_spin_splitting_meV": 0, "conduction_spin_splitting_coefficient_α_eV_Å": "under 0.05"}, "structure": {"cell": {"a": 6.171, "b": 10.579, "c": 6.069}, "sites": [["Li", "2a", 0, 0, 0], ["Li", "4k", 0.25, 0.25, 0.2413], ["Y", "2b", 0, 0.5, 0], ["Y", "4k", 0.25, 0.25, 0.7464], ["Zr", "2d", 0, 0, 0.5], ["O", "4g", 0, 0.2855, 0], ["O", "4h", 0, 0.2039, 0.5], ["O", "8l", 0.2244, 0.0308, 0.757]], "relaxed_in": "r²SCAN", "starting_structure": "a calculated one from the Materials Project"}, "ground_state": {"method": "r²SCAN", "program": "dft", "energy_above_hull_meV_per_atom": 53, "magnetic_order": "none"}, "notes_on_the_results": {"notes": ["Without the coupling, neither edge is a threefold level that lies clear of the other bands, so no split-off energy is given.", "Spins at the valence edge: the band's two branches lie within 1 meV of each other. Near Γ they have no splitting that is linear in k, or one with a coefficient under 0.05 eV Å. The fit gives about 0.023, which is too small to be resolved here.", "Spins at the conduction edge: the band's two branches lie within 1 meV of each other. Near Γ they have no splitting that is linear in k, or one with a coefficient under 0.05 eV Å. The fit gives about 0.021, which is too small to be resolved here."]}, "run_times": {"this_property": ["r²SCAN+SOC single point with band energies (15 atoms, 48 k-points, with a search for the band edges over many further k-points): 45 s on 16 vCPUs (Intel Xeon)."]}}